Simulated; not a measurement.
{"formula": "ZrAgZnIn", "space_group": "Pmmm", "property": "orbital make-up of the electronic states", "method": {"name": "r²SCAN, with Löwdin's projections of the states", "program": "our DFT code", "known_error": "In our tests on 61 crystals, our DFT code and VASP agreed within 0.05 eV on a centre and 1 point on a share nine times in ten, but another choice of orbitals often changes a share by 10 to 60% of itself, and typically moves a centre by 0.1 eV, or by 0.3 for an early metal's d and 0.7 for a metal's p."}, "notes": ["Our DFT code projects the states on free atoms' orbitals, made orthogonal by Löwdin's method, and our own script averages over energy, so counts and shares are approximate.", "A shell's centre is the mean energy of the middle 80% of its filled states, over all its element's atoms, and its marks are the means around their 10% and 90% points. Its count includes its share of the bonds, so a formally empty shell has one too.", "In our tests against measurement (in arXiv:1505.05245 and arXiv:2007.11150), r²SCAN put the d states of Zn and Cd 1.6 to 3.2 eV too high.", "Energies are from the Fermi level, and states are counted down to −12 eV, or −17 for Zr 4d, Zn 3d, In 5s and In 5p. A shell may have gaps between its marks, so its centre is a mean and needn't be a level. Weight in a distant band can pull a mark far out, and the centre too.", "Densities of states are of both spins, and are converged to about 5%, except beside narrow peaks and in dips. Those at the Fermi level are averaged over about 0.1 eV, so beside a steep edge they take in its tail.", "The rest of the states lies in shells that aren't named, such as most elements' outer s, or in no orbital, as between the atoms. Most metals' empty p shells aren't projected on, so their neighbours' counts and shares take in part of that weight.", "These states are calculated without spin–orbit coupling, which would split In 5p."], "values": {"filled_shells": {"Zr 4d": {"electrons_per_atom": 3.4, "centre_eV": -1.53, "lower_mark_eV": -5.5, "upper_mark_eV": -0.2}, "Ag 4d": {"electrons_per_atom": 9.7, "centre_eV": -4.92, "lower_mark_eV": -5.6, "upper_mark_eV": -3.8}, "Zn 3d": {"electrons_per_atom": 10.0, "centre_eV": -7.07, "lower_mark_eV": -7.2, "upper_mark_eV": -6.8}, "In 5s": {"electrons_per_atom": 1.3, "centre_eV": -5.68, "lower_mark_eV": -7.9, "upper_mark_eV": -2.0}, "In 5p": {"electrons_per_atom": 2.6, "centre_eV": -2.73, "lower_mark_eV": -6.1, "upper_mark_eV": -0.5}}, "states_at_the_fermi_level_per_eV_per_atom": 0.64, "mean_states_per_eV_per_atom_in_ranges_from_the_fermi_level": {"−1.5 to 0 eV": 0.66, "−0.3 to 0 eV": 0.74, "0 to 0.3 eV": 0.5, "0 to 1.5 eV": 0.35}, "shares_at_the_fermi_level_percent": {"Zr 4d": 66, "In 5p": 13, "Ag 4d": 5, "In 5s": 1, "the rest": 14}, "states_at_the_fermi_level_per_eV_per_atom_of_its_element": {"Zr 4d": 1.69, "Ag 4d": 0.14, "Zn 3d": 0.013, "In 5s": 0.015, "In 5p": 0.34}}, "structure": {"cell": {"a": 4.111, "b": 4.277, "c": 4.343}, "sites": [["Zr", "1a", 0, 0, 0], ["Ag", "1g", 0, 0.5, 0.5], ["Zn", "1f", 0.5, 0.5, 0], ["In", "1d", 0.5, 0, 0.5]], "relaxed_in": "r²SCAN", "starting_structure": "a calculated one from the Alexandria database"}, "ground_state": {"method": "r²SCAN", "program": "our DFT code", "energy_above_hull_meV_per_atom": 90, "magnetic_order": "none"}, "notes_on_the_results": {"notes": ["Within 1.5 eV of the Fermi level the density of states, per eV and atom and averaged over about 0.1 eV, is highest (0.77) at −0.25 eV. It stays above half of that from −2.48 to +0.42 eV, which reaches beyond those 1.5 eV. Within 1.5 eV of the Fermi level it is lowest (0.21) at the upper end of that range."]}, "run_times": {"this_property": ["Our DFT code, r²SCAN single point with density of states (4 atoms, 576 k-points, 3,600-point k-mesh for the density of states): 27 s on 4 vCPUs (AMD EPYC)."]}}